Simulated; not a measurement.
{"formula": "Ta4Mn5Al", "space_group": "P4/mmm", "property": "optical response and colour of a metal", "method": {"name": "r²SCAN", "program": "dft", "known_error": "In our tests on 21 metals, its reflectance near 633 nm missed the measured one by 4 percentage points in the median, but by 19 to 28 in copper, TiN and AuAl₂, and in an earlier test by 38 in VN."}, "notes": ["The spectrum is that of independent particles, without local fields or spin–orbit coupling. The free electrons' damping isn't calculated, but taken as 0.1 eV. The transitions between bands are smeared by 0.1 eV, and their lifetimes, which would smooth peaks and dips, are left out.", "A reflectance is a flat surface's at normal incidence, and the colour is that of its mirror reflection in daylight. They and ε are means over polarisations. The film is free-standing and has that mean ε, and the sunlight is AM1.5G. The sphere is far smaller than the wavelength, and a value for a range is a mean over photon energy.", "These are the figures of the magnetic order that is given, and can change much with that order. The plasma energy and colour can be far off if the moments are false.", "The lowest plasmon is taken as the first energy at which ε₁ rises through zero with an ε₂ under 2, or under 5 if that zero is sharp. The strongest peak of energy loss can lie far higher. Over 8 eV ε₁ often grazes zero, so the plasmon can be many eV wide, and another zero could have counted. Its energy hasn't been tested against measurement.", "The remaining notes are on the crystal's structure and ground state.", "r²SCAN can give a metal moments that are too large, or that the real one lacks, and can choose the wrong order.", "r²SCAN's large moments on Mn made several metals' volumes over 5% too large in our tests."], "values": {"unscreened_plasma_energy_of_free_electrons_eV": 3.26, "least_unscreened_plasma_energy_over_polarisations_eV": 1.41, "polarisation_of_plasmon_and_onset": "across c", "lowest_plasmon_eV": 20.91, "interband_onset_eV": null, "reflectance_percent": {"450 nm": 54, "550 nm": 56, "633 nm": 56, "650 nm": 57}, "permittivity_at_633_nm": {"ε1": 8.9, "ε2": 30}, "interband_ε2": {"0.5 eV": 47, "0.75 eV": 36, "1 eV": 32, "1.25 eV": 27, "1.5 eV": 30, "2 eV": 29, "3 eV": 23, "5 eV": 14}, "colour_CIELAB": {"L*": 79, "a*": 1, "b*": 1, "C*": 1}, "sunlight_absorbed_by_an_opaque_piece_percent": 43, "daylight_through_a_10_nm_film_percent": 16, "width_of_hyperbolic_range_eV": 0.04, "absorption_of_a_small_sphere_in_water_um2_per_um3": {"400 to 700 nm": 9.2, "700 to 1350 nm": 3.5}, "mean_interband_ε2_from_800_to_2500_nm": 33}, "structure": {"cell": {"a": 3.054, "c": 15.536}, "sites": [["Ta", "2g", 0, 0, 0.0975], ["Ta", "2g", 0, 0, 0.2932], ["Mn", "1c", 0.5, 0.5, 0], ["Mn", "2h", 0.5, 0.5, 0.1969], ["Mn", "2h", 0.5, 0.5, 0.4007], ["Al", "1b", 0, 0, 0.5]], "relaxed_in": "r²SCAN", "starting_structure": "a calculated one from the Alexandria database"}, "ground_state": {"method": "r²SCAN", "program": "dft", "energy_above_hull_meV_per_atom": 54, "magnetic_order": "ferromagnetic"}, "notes_on_the_results": {"notes": ["The free electrons' plasma energy is 3.26 eV (3.9 across c and 1.4 along c). The plasmon is given for light polarised across c, where the crystal conducts best. That polarisation's ε₁ first rises through zero at 0.69 eV, but with an ε₂ of 35 that is too damped to count as a plasmon. The lowest zero that is sharp, or has little loss, is the plasmon at 20.91 eV.", "For light polarised across c, the ε₂ of the transitions between bands is already over 1 at 0.3 eV, the lowest energy that is looked at, so no onset is given. A clear window, in which it stays under 1 just above the plasmon, is looked for only where the plasmon lies under 5 eV.", "The absorption of a small sphere of it in water has no strong, clear peak between 0.5 and 5 eV, but rises to 37 μm² per μm³ by 5 eV. The sphere's plasmon needs ε₁ near −3.5 and a small ε₂.", "From 0.3 eV, the lowest energy that is looked at, to 0.69 eV, ε₁ is negative for one polarisation and positive for another, and that is the widest of several such stretches. But to count as hyperbolic it has to be larger in size than ε₂ in both, and no such range is 0.05 eV wide. Within that stretch it comes nearest at 0.30 eV, where ε is −103 + 90i across c and 62 + 51i along c."]}, "run_times": {"this_property": ["r²SCAN single point with independent-particle optics (10 atoms, 576 k-points, 288-point k-mesh for the optics, 159 bands, k·p interpolation between the k-points, spin-polarised): 3.7 min on 4 vCPUs (AMD EPYC)."]}}